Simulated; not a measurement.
{"material": "amorphous SiO₂/largely crystalline HfO₂ with an oxide layer of 75% Ac and 25% Pb", "family": "dipole layers between amorphous silica and largely crystalline hafnia", "design": {"dopant": "Pb", "codopant": "Ac", "share": 75}, "added_cations_1e14_per_cm2": {"Ac": 5.44, "Pb": 1.81}, "method": "Learned potentials made this structure. NEP89 quenched the two films, and PET-MAD relaxed them, and then, with every mass set to 25 u, melted the middle of the stack at 5000 K, held it at 3200 K for 4.5 ps, cooled it to 1400 K in 9 ps and then to 100 K, and relaxed it. r²SCAN at 500 eV (PAW, Γ point, dipole correction) then relaxed it for up to 12 steps, towards 0.12 eV/Å. Atoms tagged 0 stayed where the potentials put them, and those tagged 2 moved as one body. The undoped stacks' and crystalline oxides' values were calculated beforehand in the DFT code, with the same PAW files. A threshold shift is the vacuum step of a blank, which is the same stack with a layer of HfO₂, less this stack's.", "check_against_measurements": "This method missed its check: for six elements, differences between mean shifts were 0.32 V off, where 0.25 was allowed and predicting no change gives 0.44. That supports a large change's direction, and not its size. The other quantities are unchecked. No measured shift was compared for Ac. No measured shift was compared for Pb.", "limits": "There is no silicon channel, gate metal or fixed charge, and the layer was put at the interface by hand. The potentials have no explicit long-range electrostatics. PET-MAD's energies favour large dipoles more than r²SCAN's do, so it probably exaggerates differences between layers. The slab's free faces can set its gap. The melt's height is fixed by an assumed volume for each oxide, which the added thickness mostly repeats.", "note": "This is one small glass. Its step scatters from glass to glass by 0.6 to 1.2 V, depending on the layer, so only the mean of many is a prediction. A state's shares are as the DFT code divides it among the atoms, and another division would give other shares.", "zero_of_the_shifts": "The blank only adds HfO₂ to HfO₂, which should shift nothing, yet its vacuum step lies 0.26 ± 0.05 V from that of the stack with no layer, for an unknown cause. So the zero of these shifts is unsure by about that much, and those from the blank were mostly more negative than the measured ones.", "threshold_shift_of_all_cells_V": {"mean": -0.815, "standard_error": 0.072, "cells": 127, "mean_from_the_stack_with_no_layer": -0.549}, "r2SCAN": {"vacuum_step_hafnia_less_silica_eV": -1.179, "slab_gap_eV": 3.8, "highest_filled_state_shares": {"O": 0.94, "Si": 0.0, "Hf": 0.01, "Ac": 0.04, "Pb": 0.01}, "lowest_empty_state_shares": {"O": 0.4, "Si": 0.0, "Hf": 0.59, "Ac": 0.0, "Pb": 0.01}, "threshold_shift_V": 0.211, "largest_force_left_eV_per_angstrom": 0.636, "dopants": {"Ac": {"effective_coordination_number": 5.41, "oxygen_bond_angstrom": 2.514, "share_of_its_oxygens_on_Si": 0.3, "share_of_its_oxygens_on_Hf": 0.7}, "Pb": {"effective_coordination_number": 3.51, "oxygen_bond_angstrom": 2.302, "share_of_its_oxygens_on_Si": 0.43, "share_of_its_oxygens_on_Hf": 0.57}}, "Si_O_Si_bridges": 43, "oxygens_on_one_Si": 9, "O_O_bonds": 0}, "structure_from_the_learned_potentials": {"cell_angstrom": [10.5, 10.5, 30.0], "elements": "O O O Si O O Si O O Si Si Si O O Si Si O Si O Si O Si Si Si O O Si O Si O O O Si Si O O Si O O Si O O Si O O O O O O O O O O Si O Si Si O O Si O O O O O O O O Si O O O O Hf Hf O O O O O O O O Hf Hf O O Hf O O O Hf O O O O Hf Hf O O O O Hf O Hf O O O Hf O Hf Hf O O O O O Hf Hf Hf O O O Hf Hf O O Hf O Hf O O O Hf O Hf O O O O Hf O Hf O O Ac Ac Ac O O O O Ac O O Pb O O Pb O O Ac Ac", "tags": "0110111100111100010000100000110111010111101111010000110011100111100010102121122122212112121111111122221112222122121112211221221112222211211222111111111111111111111", "positions_angstrom": [[9.99, 1.163, 5.384], [7.299, 3.568, 10.177], [6.306, 3.196, 12.666], [6.334, 0.602, 7.174], [10.281, 8.172, 9.319], [7.227, 6.122, 12.895], [0.156, 4.428, 11.115], [0.756, 9.28, 11.373], [8.33, 4.993, 7.877], [7.31, 4.896, 9.141], [10.405, 1.875, 9.292], [4.282, 8.629, 9.854], [8.618, 9.684, 10.558], [0.261, 2.958, 10.431], [10.016, 8.405, 7.765], [2.273, 7.023, 6.994], [2.165, 5.665, 6.096], [8.214, 6.144, 11.652], [5.89, 4.426, 8.46], [10.462, 2.546, 6.173], [2.137, 4.033, 8.166], [7.879, 7.685, 5.951], [2.801, 4.453, 12.195], [8.198, 4.75, 6.26], [9.816, 9.944, 7.264], [5.176, 10.099, 6.622], [4.969, 8.501, 6.844], [7.59, 0.715, 6.156], [6.333, 2.748, 11.17], [7.501, 6.146, 10.145], [8.616, 7.689, 7.388], [4.803, 2.334, 10.67], [1.565, 10.096, 16.231], [9.834, 8.632, 10.784], [2.608, 6.528, 8.519], [0.694, 5.436, 9.954], [9.007, 10.452, 5.939], [0.825, 1.027, 15.98], [3.079, 4.712, 10.593], [7.858, 0.387, 9.838], [2.583, 0.751, 11.39], [3.49, 7.952, 6.4], [3.818, 1.702, 11.826], [9.244, 7.454, 11.704], [8.854, 1.555, 9.503], [6.937, 1.054, 11.11], [8.546, 9.016, 5.187], [8.122, 3.633, 15.675], [6.987, 0.029, 8.539], [0.841, 7.789, 7.043], [8.214, 6.169, 5.417], [1.482, 3.083, 5.813], [4.01, 7.561, 10.992], [5.914, 10.348, 11.896], [6.249, 7.796, 6.106], [5.566, 3.624, 7.061], [2.18, 5.188, 9.317], [5.262, 9.76, 10.547], [0.818, 0.571, 9.484], [2.477, 4.132, 6.581], [10.492, 2.224, 7.756], [9.211, 4.846, 11.642], [8.561, 9.718, 15.942], [2.835, 9.391, 9.559], [3.481, 5.484, 13.19], [5.664, 2.043, 7.374], [4.088, 3.887, 6.433], [4.992, 8.235, 8.433], [1.774, 10.224, 10.437], [6.736, 4.058, 6.013], [1.169, 4.49, 12.387], [9.41, 3.754, 5.83], [3.603, 0.439, 22.799], [8.543, 0.276, 20.523], [2.191, 5.695, 23.284], [6.71, 5.658, 17.243], [2.448, 9.244, 21.224], [8.812, 2.197, 24.764], [8.813, 9.193, 24.765], [2.694, 5.697, 21.023], [1.076, 0.446, 22.999], [6.327, 3.947, 22.999], [0.754, 9.196, 24.811], [6.581, 5.753, 19.227], [10.107, 0.445, 24.391], [2.936, 10.375, 17.1], [4.027, 5.124, 16.058], [2.192, 9.195, 23.284], [2.247, 4.015, 19.062], [8.812, 5.697, 24.766], [4.87, 7.702, 14.662], [6.369, 2.557, 19.548], [7.861, 2.216, 21.043], [6.551, 1.852, 17.662], [7.827, 4.031, 18.979], [10.04, 9.196, 20.434], [3.613, 7.686, 20.71], [8.642, 4.899, 17.039], [8.855, 7.44, 22.806], [3.562, 9.193, 24.757], [8.855, 0.441, 22.808], [0.753, 2.196, 24.812], [9.162, 8.544, 17.303], [4.902, 9.244, 20.69], [4.714, 0.93, 17.232], [6.328, 0.448, 22.998], [3.602, 3.943, 22.801], [1.074, 3.945, 22.996], [4.855, 7.445, 24.386], [6.368, 0.514, 19.995], [7.443, 9.197, 23.292], [2.19, 2.197, 23.283], [4.286, 2.308, 15.911], [6.001, 2.196, 24.812], [5.48, 9.493, 17.531], [4.774, 0.695, 12.702], [10.215, 3.847, 17.754], [4.854, 0.445, 24.384], [10.107, 3.945, 24.39], [1.5, 5.887, 18.985], [2.469, 2.083, 21.159], [1.077, 7.445, 22.998], [6.328, 7.447, 23.0], [3.528, 3.746, 20.654], [4.855, 3.945, 24.385], [6.002, 5.695, 24.813], [10.256, 6.096, 19.939], [6.375, 9.052, 19.232], [2.479, 7.612, 19.078], [7.442, 2.197, 23.29], [3.56, 2.194, 24.754], [3.562, 5.697, 24.756], [0.755, 5.694, 24.81], [10.107, 7.445, 24.39], [5.183, 4.32, 19.579], [8.989, 7.478, 20.737], [3.604, 7.441, 22.799], [4.163, 1.662, 19.01], [7.578, 9.014, 21.161], [8.852, 3.944, 22.808], [7.442, 5.696, 23.292], [6.002, 9.198, 24.812], [4.263, 0.668, 20.865], [7.594, 5.901, 21.073], [8.201, 9.985, 18.6], [2.278, 3.652, 16.465], [8.992, 1.45, 16.854], [3.184, 7.85, 13.154], [1.718, 5.946, 17.084], [6.734, 9.395, 12.796], [9.88, 1.374, 19.462], [3.241, 2.945, 12.672], [3.811, 7.401, 16.779], [0.527, 9.301, 17.341], [7.892, 7.508, 18.94], [7.14, 7.956, 14.388], [5.102, 2.408, 21.256], [5.164, 7.2, 19.31], [1.268, 10.323, 19.474], [9.286, 6.713, 16.557], [2.026, 8.997, 15.12], [5.813, 4.288, 14.74], [9.817, 3.594, 20.362]]}, "structure_after_r2SCAN": {"cell_angstrom": [10.5, 10.5, 30.0], "elements": "O O O Si O O Si O O Si Si Si O O Si Si O Si O Si O Si Si Si O O Si O Si O O O Si Si O O Si O O Si O O Si O O O O O O O O O O Si O Si Si O O Si O O O O O O O O Si O O O O Hf Hf O O O O O O O O Hf Hf O O Hf O O O Hf O O O O Hf Hf O O O O Hf O Hf O O O Hf O Hf Hf O O O O O Hf Hf Hf O O O Hf Hf O O Hf O Hf O O O Hf O Hf O O O O Hf O Hf O O Ac Ac Ac O O O O Ac O O Pb O O Pb O O Ac Ac", "tags": "0110111100111100010000100000110111010111101111010000110011100111100010102121122122212112121111111122221112222122121112211221221112222211211222111111111111111111111", "positions_angstrom": [[9.99, 1.163, 5.384], [7.383, 3.543, 10.094], [6.597, 3.162, 12.629], [6.334, 0.602, 7.174], [10.357, 8.171, 9.296], [7.424, 6.239, 12.907], [0.17, 4.378, 11.091], [0.847, 9.333, 11.341], [8.33, 4.993, 7.877], [7.31, 4.896, 9.141], [10.448, 1.84, 9.279], [4.34, 8.583, 9.895], [8.684, 9.649, 10.499], [0.272, 2.92, 10.408], [10.016, 8.405, 7.765], [2.273, 7.023, 6.994], [2.165, 5.665, 6.096], [8.333, 6.183, 11.605], [5.89, 4.426, 8.46], [10.462, 2.546, 6.173], [2.137, 4.033, 8.166], [7.879, 7.685, 5.951], [2.782, 4.43, 12.226], [8.198, 4.75, 6.26], [9.816, 9.944, 7.264], [5.176, 10.099, 6.622], [4.969, 8.501, 6.844], [7.59, 0.715, 6.156], [6.445, 2.743, 11.134], [7.532, 6.148, 10.145], [8.616, 7.689, 7.388], [4.881, 2.411, 10.705], [2.495, 10.595, 15.856], [9.947, 8.664, 10.758], [2.608, 6.528, 8.519], [0.71, 5.413, 9.954], [9.007, 10.452, 5.939], [1.973, 1.651, 15.8], [3.089, 4.708, 10.627], [7.903, 0.354, 9.81], [2.638, 0.87, 11.366], [3.49, 7.952, 6.4], [3.915, 1.735, 11.852], [9.405, 7.449, 11.659], [8.905, 1.503, 9.464], [6.964, 1.051, 11.01], [8.546, 9.016, 5.187], [9.511, 3.988, 15.417], [6.987, 0.029, 8.539], [0.841, 7.789, 7.043], [8.214, 6.169, 5.417], [1.482, 3.083, 5.813], [3.928, 7.496, 10.948], [6.046, 10.356, 11.922], [6.249, 7.796, 6.106], [5.566, 3.624, 7.061], [2.203, 5.186, 9.335], [5.436, 9.56, 10.664], [0.906, 0.567, 9.434], [2.477, 4.132, 6.581], [10.492, 2.224, 7.756], [9.23, 4.823, 11.606], [9.504, 10.14, 15.529], [2.985, 9.496, 9.592], [3.28, 5.43, 13.346], [5.664, 2.043, 7.374], [4.088, 3.887, 6.433], [4.992, 8.235, 8.433], [1.879, 10.294, 10.44], [6.736, 4.058, 6.013], [1.155, 4.364, 12.359], [9.41, 3.754, 5.83], [4.704, 0.822, 22.411], [9.619, 0.668, 20.128], [3.291, 6.079, 22.896], [7.871, 6.02, 16.9], [3.487, 9.591, 20.836], [9.912, 2.58, 24.375], [9.914, 9.576, 24.376], [3.784, 6.053, 20.701], [2.176, 0.83, 22.61], [7.427, 4.331, 22.611], [1.854, 9.58, 24.422], [7.711, 6.1, 18.881], [11.208, 0.829, 24.003], [3.978, 10.514, 16.578], [5.278, 5.425, 15.691], [3.292, 9.579, 22.896], [3.493, 4.488, 18.571], [9.913, 6.081, 24.378], [5.246, 8.201, 14.239], [7.46, 2.922, 19.133], [8.922, 2.592, 20.69], [7.514, 2.267, 17.205], [8.953, 4.353, 18.585], [11.12, 9.641, 20.107], [4.6, 8.018, 20.287], [9.821, 5.391, 16.703], [9.955, 7.824, 22.418], [4.662, 9.577, 24.369], [9.956, 0.824, 22.42], [1.854, 2.58, 24.424], [10.146, 8.972, 16.848], [5.907, 9.607, 20.238], [5.698, 1.162, 16.844], [7.428, 0.832, 22.61], [4.702, 4.326, 22.412], [2.174, 4.329, 22.608], [5.955, 7.829, 23.997], [7.435, 0.887, 19.596], [8.544, 9.58, 22.903], [3.29, 2.58, 22.895], [5.267, 2.521, 15.523], [7.102, 2.579, 24.424], [6.583, 9.789, 17.161], [4.867, 0.68, 12.663], [11.478, 4.702, 17.628], [5.955, 0.828, 23.996], [11.208, 4.328, 24.002], [2.466, 6.149, 18.342], [3.521, 2.511, 20.771], [2.177, 7.828, 22.61], [7.429, 7.831, 22.612], [4.596, 4.16, 20.23], [5.955, 4.329, 23.997], [7.102, 6.079, 24.425], [11.437, 6.548, 19.703], [7.452, 9.401, 18.894], [3.506, 7.876, 18.649], [8.542, 2.58, 22.902], [4.66, 2.577, 24.366], [4.662, 6.08, 24.367], [1.855, 6.078, 24.422], [11.208, 7.828, 24.002], [6.317, 4.677, 19.198], [10.129, 7.885, 20.352], [4.704, 7.825, 22.411], [5.118, 1.869, 18.586], [8.643, 9.4, 20.783], [9.953, 4.328, 22.42], [8.543, 6.08, 22.904], [7.102, 9.581, 24.424], [5.318, 1.04, 20.45], [8.745, 6.253, 20.699], [9.259, 10.36, 18.228], [3.345, 4.061, 15.717], [10.071, 1.793, 16.519], [3.19, 7.87, 13.201], [2.845, 6.428, 16.461], [7.154, 9.709, 12.769], [10.93, 1.807, 19.07], [3.34, 2.963, 12.72], [4.98, 7.664, 16.55], [1.42, 9.907, 17.013], [9.002, 7.868, 18.567], [7.469, 8.194, 14.217], [6.166, 2.784, 20.8], [6.27, 7.513, 19.012], [2.33, 10.759, 19.088], [10.379, 7.171, 16.063], [2.425, 9.656, 14.566], [7.007, 4.214, 14.772], [10.899, 4.042, 20.112]]}, "run_times": ["melt and quench of 2 cells with the learned potential PET-MAD, 64 runs (163 atoms): 2,033 to 6,212 s each on 4 vCPUs (AMD EPYC, Intel Xeon).", "r²SCAN relaxation, 128 runs (163 atoms): 341 to 1,994 s each on 16 vCPUs (AMD EPYC, Intel Xeon).", "HSE06 single point, 4 runs (163 atoms): 802 to 1,280 s each on 16 vCPUs (AMD EPYC, Intel Xeon)."]}